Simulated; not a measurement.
{"formula": "ZnTe", "crystal": "ZnTe", "space_group": "F-43m", "property": "how much a point defect lowers the lattice thermal conductivity", "of": {"defect": "Sn on Zn's site", "site": "4a (0, 0, 0)", "charge": 0, "unpaired_electrons": 0, "guest's_distance_from_that_site_in_r²SCAN_Å": 1.74, "masses_amu": {"Sn": 118.7, "Zn": 65.4}, "1e20_per_cm3_as_percent_of_the_atoms": 0.29}, "series": ["Defects on Zn's site in ZnTe, at a charge of 0, as scatterers of heat", "Sn on Zn's site in ZnTe, at each charge, as a scatterer of heat", "Sn on Zn's site in different crystals, at a charge of 0, as a scatterer of heat"], "method": {"programs": "VASP 6.6.1 for the forces, phono3py 4.13 for three-phonon scattering and the Boltzmann equation, FourPhonon 1.3 for four-phonon scattering, and our own scripts for the sum over the three lowest branches, isotope scattering (by Tamura's formula), relaxations, force constants and T-matrix", "steps": ["The defect's spin and starting structure were taken from a separate search of ours in VASP, among several structures. By that search's energies in r²SCAN+rVV10, set against HSE06's band edges, this is its stable charge for Fermi levels from 1.05 to 2.31 eV above the valence-band top, in a gap of 2.32 eV.", "It was relaxed in r²SCAN in supercells of 64 and 216 sites, and from r²SCAN's structure in HSE06 and in PBEsol in 64, each at that method's own lattice constants. Since one k-point can distort a defect in the small supercell, r²SCAN relaxed it there with 4 symmetric ones, and the force that one alone then leaves was taken out of the other two methods' relaxations. Its distances and stretching constants are given for the large supercell in r²SCAN, and for the small one in the other two.", "In each of those, force constants were calculated for the guest and its first neighbours, and for any far-moved or spin-bearing atoms and their neighbours, by moves of ±0.02 Å, with symmetry used for equivalent atoms. In r²SCAN's small supercell that was done for the nearest 20 atoms, out to about the second neighbours, and every method takes the outer ones' part from there. HSE06 and PBEsol take the change from the small supercell to the large one from r²SCAN. Further out, to about 12 Å, the change in the force constants comes from the defect's strain and the pure crystal's third-order constants.", "Each phonon's rate of scattering is the T-matrix's, which holds to all orders for one defect in an endless crystal (after Mingo and others, 2010). It's averaged over the defect's orientations, multiplied by the concentration, and added to the phonon's other rates. A rate that is given for a frequency is a weighted mean over the phonons within about 12% of it, each scaled to it as the fourth power (or within about 20% and as the square, for the pure crystal's). So near a sharp resonance it can be far from the rate at that very frequency. Mass and bonds interfere, so their separate parts don't add up to the whole. A resonance here is a frequency at which one scattering channel's phase shift rises through an odd multiple of π/2, where that channel scatters as strongly as it can. It may be sharp or very broad, and is counted only if the shift goes on by at least 0.1π before it falls back. The shifts are found with the crystal's spectrum smoothed over about 0.2% of its highest frequency, so a resonance that needs a sharper feature of that spectrum, such as a flat band's edge, isn't counted. In 200 tests on coarser grids of frequencies and wavevectors, 96% gave the same result within 3%. In the others the lowest resonance moved by up to 60%, or was found on only one grid.", "The pure crystal was relaxed in each method, at 0 K and with no thermal expansion. HSE06's was relaxed in r²SCAN with the hybrid's change in the forces and stress added, as found in a supercell of 64 atoms.", "Its harmonic force constants come from moving each atom by ±0.02 Å, in r²SCAN in a supercell of 216 atoms. HSE06's and PBEsol's are those, plus the method's own difference from r²SCAN in 64 atoms. Each supercell has one k-point, away from Γ, and a cutoff of 420 eV. The dipoles' long-range part has VASP's Born charges in PBEsol, and the electronic permittivity in r²SCAN from our DFT code. It's multiplied by 1.06 in HSE06 and 0.84 in PBEsol, as fitted to their distant force constants.", "Its third- and fourth-order constants were fitted to the forces in small, randomly shaken supercells, in r²SCAN and in PBEsol. HSE06 has no fit of its own. It takes r²SCAN's, with the third order multiplied by 0.99, the ratio of the two methods' cubic forces in one shaken supercell.", "The conductivity is the lattice's alone, with three-phonon, four-phonon and natural isotope scattering, and is a mean over directions unless one is named. Relaxation times were summed over a mesh of 29,791 wavevectors, except in the three lowest branches, which our own script summed over 6,000 distinct ones that crowd towards Γ. There the three- and four-phonon rates are interpolated, with the three-phonon ones near Γ calculated on meshes two and four times as fine. For longer waves than were calculated, both are taken to fall as the square of the frequency. What the full solution of the Boltzmann equation adds to the relaxation times' result was taken from a mesh of 9,261 wavevectors, and the tunnelling between branches was added."], "known_error": "This method missed our pass mark against measurements at 300 K. For 11 impurities that give few free carriers, r²SCAN's added thermal resistivity is typically off by a factor of 1.6, either way, where the mark was 1.5. The worst three are off by 2.5 to 3, and the conductivity itself typically by 22%. Of 21 pairs of their samples that differ clearly, 15 are in the right order. A twelfth impurity gave no result. The change in the force constants is cut off beyond the nearest atoms, in every method alike. Against r²SCAN's own forces for a frozen sound wave, on ten dopants, that put the bonds' part of the scattering off by about 10% in the middle of the acoustic band, and by a typical factor of 1.5 (2.7 at worst) at the lowest frequencies tested, either way. Against published calculations of 12 defects, r²SCAN's added resistivity is within 40% for nine. For three shallow dopants it's about two to four times smaller than theirs, which we haven't explained."}, "results": {"r²SCAN": {"mean_conductivity_at_300_K_W_per_m_K": {"pure": 18.3, "1e17 per cm³": 18.2, "1e18 per cm³": 17.9, "1e19 per cm³": 15.4, "1e20 per cm³": 8.38, "1e21 per cm³": 3.17}, "defects_per_cm3_that_lower_it_by": {"a tenth": 5.8e+18, "half": 8e+19}, "with_1e20_defects_per_cm3": {"fall_at_300_K_percent": 54, "added_thermal_resistivity_at_300_K_m_K_per_kW": 65, "conductivity_at_300_K_with_part_of_the_scattering_W_per_m_K": {"the change of mass alone": 16.6, "the change of the bonds alone": 8.76}, "other_conductivities_W_per_m_K": {"at 200 K": {"pure": 29.7, "with_defects": 11.1}, "at 400 K": {"pure": 12.8, "with_defects": 6.79}, "at 600 K": {"pure": 7.64, "with_defects": 4.89}, "with boundaries that limit free paths to 20 nm, at 300 K": {"pure": 3.06, "with_defects": 2.16}, "with boundaries that limit free paths to 100 nm, at 300 K": {"pure": 6.65, "with_defects": 3.75}, "with boundaries that limit free paths to 1000 nm, at 300 K": {"pure": 13.0, "with_defects": 6.13}}, "below_which_half_of_the_heat_is_carried_by_relaxation_times_at_300_K": {"frequency_THz": {"pure": 1.0}, "free_path_nm": {"pure": 380}}, "mean_scattering_rates_of_phonons_at_300_K_per_ns": {"0.5 THz": {"by_the_defects": 0.43, "by_their_mass_alone": 0.018, "by_their_bonds_alone": 0.39, "in_the_pure_crystal": 3.7}, "1 THz": {"by_the_defects": 22, "by_their_mass_alone": 0.69, "by_their_bonds_alone": 15, "in_the_pure_crystal": 6.8}, "1.5 THz": {"by_the_defects": 79, "by_their_mass_alone": 12, "by_their_bonds_alone": 75, "in_the_pure_crystal": 49}, "2 THz": {"by_the_defects": 67, "by_their_mass_alone": 8.4, "by_their_bonds_alone": 77, "in_the_pure_crystal": 67}}}, "lowest_resonance": {"frequency_THz": 1.3}, "the_guest's_neighbours": [{"to": "3 Te", "distance_Å": 2.91, "stretching_constant_eV_per_Å2": 4.2}, {"to": "3 Zn", "distance_Å": 3.21, "stretching_constant_eV_per_Å2": 1.0}, {"to": "1 Te", "distance_Å": 4.16, "stretching_constant_eV_per_Å2": -0.1}], "Zn's_neighbours_in_the_pure_crystal": [{"to": "4 Te", "distance_Å": 2.65, "stretching_constant_eV_per_Å2": 3.4}], "principal_stiffnesses_against_moving_that_atom_alone_eV_per_Å2": {"Sn": [3.1, 6.9, 6.9], "Zn in the pure crystal": [5.2, 5.2, 5.2]}}, "HSE06": {"mean_conductivity_at_300_K_W_per_m_K": {"pure": 17.5, "1e17 per cm³": 17.4, "1e18 per cm³": 17.1, "1e19 per cm³": 14.8, "1e20 per cm³": 8.07, "1e21 per cm³": 3.02}, "defects_per_cm3_that_lower_it_by": {"a tenth": 5.9e+18, "half": 8.1e+19}, "with_1e20_defects_per_cm3": {"fall_at_300_K_percent": 54, "added_thermal_resistivity_at_300_K_m_K_per_kW": 67, "conductivity_at_300_K_with_part_of_the_scattering_W_per_m_K": {"the change of mass alone": 15.9, "the change of the bonds alone": 8.4}, "other_conductivities_W_per_m_K": {"at 200 K": {"pure": 28.4, "with_defects": 10.6}, "at 400 K": {"pure": 12.2, "with_defects": 6.52}, "at 600 K": {"pure": 7.27, "with_defects": 4.68}, "with boundaries that limit free paths to 20 nm, at 300 K": {"pure": 2.95, "with_defects": 2.09}, "with boundaries that limit free paths to 100 nm, at 300 K": {"pure": 6.41, "with_defects": 3.62}, "with boundaries that limit free paths to 1000 nm, at 300 K": {"pure": 12.5, "with_defects": 5.95}}, "below_which_half_of_the_heat_is_carried_by_relaxation_times_at_300_K": {"frequency_THz": {"pure": 1.0}, "free_path_nm": {"pure": 390}}, "mean_scattering_rates_of_phonons_at_300_K_per_ns": {"0.5 THz": {"by_the_defects": 0.43, "by_their_mass_alone": 0.018, "by_their_bonds_alone": 0.39, "in_the_pure_crystal": 3.7}, "1 THz": {"by_the_defects": 21, "by_their_mass_alone": 0.71, "by_their_bonds_alone": 15, "in_the_pure_crystal": 6.9}, "1.5 THz": {"by_the_defects": 80, "by_their_mass_alone": 13, "by_their_bonds_alone": 77, "in_the_pure_crystal": 51}, "2 THz": {"by_the_defects": 72, "by_their_mass_alone": 8.4, "by_their_bonds_alone": 85, "in_the_pure_crystal": 69}}}, "lowest_resonance": {"frequency_THz": 1.4}, "the_guest's_neighbours": [{"to": "3 Te", "distance_Å": 2.9, "stretching_constant_eV_per_Å2": 4.1}, {"to": "3 Zn", "distance_Å": 3.22, "stretching_constant_eV_per_Å2": 1.1}, {"to": "1 Te", "distance_Å": 4.18, "stretching_constant_eV_per_Å2": 0.0}], "Zn's_neighbours_in_the_pure_crystal": [{"to": "4 Te", "distance_Å": 2.66, "stretching_constant_eV_per_Å2": 3.4}], "principal_stiffnesses_against_moving_that_atom_alone_eV_per_Å2": {"Sn": [3.2, 7.0, 7.0], "Zn in the pure crystal": [5.2, 5.2, 5.2]}}, "PBEsol": {"mean_conductivity_at_300_K_W_per_m_K": {"pure": 21.6, "1e17 per cm³": 21.5, "1e18 per cm³": 20.9, "1e19 per cm³": 16.7, "1e20 per cm³": 8.37, "1e21 per cm³": 3.23}, "defects_per_cm3_that_lower_it_by": {"a tenth": 3.3e+18, "half": 5e+19}, "with_1e20_defects_per_cm3": {"fall_at_300_K_percent": 61, "added_thermal_resistivity_at_300_K_m_K_per_kW": 73, "conductivity_at_300_K_with_part_of_the_scattering_W_per_m_K": {"the change of mass alone": 19.1, "the change of the bonds alone": 8.79}, "other_conductivities_W_per_m_K": {"at 200 K": {"pure": 36.4, "with_defects": 11.1}, "at 400 K": {"pure": 14.7, "with_defects": 6.78}, "at 600 K": {"pure": 8.43, "with_defects": 4.88}, "with boundaries that limit free paths to 20 nm, at 300 K": {"pure": 2.9, "with_defects": 2.05}, "with boundaries that limit free paths to 100 nm, at 300 K": {"pure": 6.35, "with_defects": 3.54}, "with boundaries that limit free paths to 1000 nm, at 300 K": {"pure": 13.5, "with_defects": 5.91}}, "below_which_half_of_the_heat_is_carried_by_relaxation_times_at_300_K": {"frequency_THz": {"pure": 0.91}, "free_path_nm": {"pure": 560}}, "mean_scattering_rates_of_phonons_at_300_K_per_ns": {"0.5 THz": {"by_the_defects": 0.46, "by_their_mass_alone": 0.02, "by_their_bonds_alone": 0.41, "in_the_pure_crystal": 3.5}, "1 THz": {"by_the_defects": 29, "by_their_mass_alone": 0.88, "by_their_bonds_alone": 20, "in_the_pure_crystal": 6.1}, "1.5 THz": {"by_the_defects": 73, "by_their_mass_alone": 12, "by_their_bonds_alone": 72, "in_the_pure_crystal": 62}, "2 THz": {"by_the_defects": 67, "by_their_mass_alone": 7.2, "by_their_bonds_alone": 78, "in_the_pure_crystal": 83}}}, "lowest_resonance": {"frequency_THz": 1.3}, "the_guest's_neighbours": [{"to": "3 Te", "distance_Å": 2.9, "stretching_constant_eV_per_Å2": 4.1}, {"to": "3 Zn", "distance_Å": 3.15, "stretching_constant_eV_per_Å2": 1.1}, {"to": "1 Te", "distance_Å": 4.11, "stretching_constant_eV_per_Å2": 0.0}], "Zn's_neighbours_in_the_pure_crystal": [{"to": "4 Te", "distance_Å": 2.63, "stretching_constant_eV_per_Å2": 3.7}], "principal_stiffnesses_against_moving_that_atom_alone_eV_per_Å2": {"Sn": [3.2, 6.8, 6.8], "Zn in the pure crystal": [5.5, 5.5, 5.5]}}}, "agreement": "At 300 K, 1e20 of these defects per cm³ lower the mean conductivity by 54% in r²SCAN, 54% in HSE06 and 61% in PBEsol. So the methods agree closely on the added resistivity, whose largest value is 1.14 times the smallest. Beside that of the Zn that it replaces, the guest's mean stiffness is 8% higher in r²SCAN, 10% higher in HSE06 and 3% higher in PBEsol. In every method the change of the bonds alone scatters more than that of mass. The lowest resonance is at 1.3 THz in r²SCAN, 1.4 THz in HSE06 and 1.3 THz in PBEsol.", "structure": {"host": {"cell_in_Å": {"r²SCAN": {"a": 6.114}, "HSE06": {"a": 6.138}, "PBEsol": {"a": 6.071}}, "sites_in_r²SCAN": [["Zn", "4a", 0.0, 0.0, 0.0], ["Te", "4c", 0.25, 0.25, 0.25]], "starting_structure": "a measured one from the Crystallography Open Database"}, "the_guest's_place_in_r²SCAN_as_fractions_of_the_cell": [0.836, 0.836, 0.836], "nearby_atoms_in_r²SCAN_in_Å_from_the_guest_with_x_along_a_and_y_in_the_plane_of_a_and_b": [["Sn", 0.0, 0.0, 0.0], ["Te", -0.63, -0.63, 2.77], ["Te", -0.63, 2.76, -0.63], ["Te", 2.76, -0.64, -0.63], ["Zn", -2.13, -2.13, 1.11], ["Zn", -2.13, 1.1, -2.13], ["Zn", 1.1, -2.13, -2.13], ["Te", -3.57, -0.52, -0.51], ["Te", -0.51, -3.57, -0.51], ["Te", -0.51, -0.51, -3.57], ["Te", 2.4, 2.4, 2.41]]}, "notes": {"on all the methods": ["These values are for this defect alone, spread at random, with no clusters or precipitates. The higher concentrations may be far more than the crystal can dissolve.", "In r²SCAN the guest has moved 1.7 Å off the site of the Zn that it replaces, so it isn't a plain substitution, and is more like an interstitial beside a vacancy.", "Spin–orbit coupling is left out.", "In r²SCAN, the added resistivity at 1e20 per cm³ changes by 1.1% without the finest mesh of wavevectors, by relaxation times, and by 5% if the second neighbours' own force constants come from the strain alone.", "The pure crystal's own force constants and scattering rates were calculated once beforehand, in 942 core-hours, which the runs below leave out."], "on PBEsol": ["Left free, it lost some of the symmetry of r²SCAN's structure in the small supercell, but gained under 1 meV by that. The single k-point lacks that symmetry too and is the likely cause, so it was relaxed again with the symmetry held, and that is the structure used."]}, "run_times": ["r²SCAN relaxation in VASP, 5 runs (64 to 216 atoms): 777 to 9,135 s each on 32 vCPUs (AMD EPYC, Intel Xeon).", "r²SCAN relaxation in VASP (64 atoms): 391 s on 16 vCPUs (AMD EPYC).", "r²SCAN force constants in VASP, 4 runs (64 atoms): 782 to 3,080 s each on 16 vCPUs (AMD EPYC, Intel Xeon).", "the change in the force constants, and the supercell's stability, 8 runs: 1 to 2 s each on 4 vCPUs (AMD EPYC, Intel Xeon).", "r²SCAN force constants in VASP, 4 runs (216 atoms): 9,132 to 16,093 s each on 32 vCPUs (AMD EPYC, Intel Xeon).", "the T-matrix, and the Boltzmann equation in phono3py, 3 runs: 293 to 330 s each on 16 vCPUs (Intel Xeon).", "the scattering's phase shifts, for any resonances, 3 runs: 73 to 75 s each on 16 vCPUs (AMD EPYC, Intel Xeon).", "HSE06 relaxation in VASP (64 atoms): 1,332 s on 32 vCPUs (Intel Xeon).", "HSE06 force constants in VASP, 4 runs (64 atoms): 1,477 to 2,523 s each on 32 vCPUs (AMD EPYC, Intel Xeon).", "PBEsol relaxation in VASP, 2 runs (64 atoms): 227 to 335 s each on 16 vCPUs (AMD EPYC, Intel Xeon).", "PBEsol force constants in VASP (64 atoms): 1,630 s on 16 vCPUs (AMD EPYC)."]}